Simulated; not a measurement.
{"formula": "NaPuMoO4(SO4)", "space_group": "I-4", "property": "electric field gradients and quadrupole couplings", "method": {"name": "r²SCAN+U (U = 1 eV on Pu and 2.7 eV on Mo)", "program": "dft", "known_error": "In our tests on 74 crystals, none a known magnet or with a U, 83 quadrupole couplings lay typically 10% from the measured ones, but small ones can be far off, and in four salts with nearly degenerate d orbitals Fe's Mössbauer splittings were mostly 1.6 to 3 times too large."}, "notes": ["The gradients are for atoms at rest. Vzz is the tensor's principal value of largest size. A coupling is the size of eQVzz/h, for the isotope's tabulated quadrupole moment Q (Stone, IAEA, INDC(NDS)-0833, 2021). A site's number counts its element's sites in the structure's order.", "Spin–orbit coupling is left out, which can move the gradients at and beside Pu. In our tests it moved some heavy elements' by next to nothing, and Bi's in Bi₂Se₃ by over half.", "The gradients are those of the magnetic state, whose order, uneven filling of the orbitals or slight distortion can give a site a gradient or an asymmetry that the structure's symmetry forbids. Where it makes a site's atoms differ, the largest is given. An NQR line leaves out the hyperfine field of that order, which would split it.", "The remaining notes are on the crystal's structure and ground state.", "With spin–orbit coupling a gap in r²SCAN+U is usually too narrow, so it needn't be nearer the real one than the gap without.", "r²SCAN+U can choose the wrong magnetic order, or give one to a crystal that really has none."], "caution": "The crystal's structure or ground state is in some doubt; see the notes after the results.", "values": {"sites": {"Na": {"Vzz_1e21_V_per_m2": 0.29, "asymmetry": 0.25, "Vzz_axis": "along c", "isotope": "23Na", "quadrupole_coupling_size_MHz": 0.74, "highest_NQR_line_MHz": 0.374}, "Pu": {"Vzz_1e21_V_per_m2": null}, "Mo": {"Vzz_1e21_V_per_m2": 5.55, "asymmetry": 0.16, "isotope": "95Mo", "quadrupole_coupling_size_MHz": 2.95, "highest_NQR_line_MHz": 0.882}, "S": {"Vzz_1e21_V_per_m2": 0.88, "asymmetry": 0.19, "isotope": "33S", "quadrupole_coupling_size_MHz": 1.47, "highest_NQR_line_MHz": 0.74}, "O1": {"Vzz_1e21_V_per_m2": 3.22, "asymmetry": 0.61, "isotope": "17O", "quadrupole_coupling_size_MHz": 1.99, "highest_NQR_line_MHz": 0.562}, "O2": {"Vzz_1e21_V_per_m2": 14.2, "asymmetry": 0.15, "isotope": "17O", "quadrupole_coupling_size_MHz": 8.77, "highest_NQR_line_MHz": 2.62}}}, "structure": {"cell": {"a": 5.125, "c": 11.687}, "sites": [["Na", "2a", 0, 0, 0], ["Pu", "2c", 0, 0.5, 0.25], ["Mo", "2b", 0, 0, 0.5], ["S", "2d", 0, 0.5, 0.75], ["O", "8g", 0.1264, 0.2598, 0.4167], ["O", "8g", 0.1296, 0.7023, 0.8213]], "relaxed_in": "r²SCAN+U (U = 1 eV on Pu and 2.7 eV on Mo)", "starting_structure": "a calculated one from the Open Quantum Materials Database"}, "ground_state": {"method": "r²SCAN+U", "program": "dft", "energy_above_hull_meV_per_atom": 0, "magnetic_order": "ferromagnetic", "kind_of_order_is_decided_in_this_method": false}, "notes_on_the_results": {"notes": ["In 10²¹ V/m², Vzz comes out as −21.8 (asymmetry 0.64) at Pu. That isn't given as a value, since the f shell may be partly filled, and this calculation can't be relied on for which of its orbitals are filled.", "The remaining notes are on the crystal's structure and ground state.", "The ground state's moments on plutonium are the spins alone, without the orbital moments that spin–orbit coupling brings. The real moments on plutonium, and their order, may be quite different, or they may vanish.", "The magnetic order is undecided, since the lowest states are too close to rank with confidence.", "The gap depends on the order: in r²SCAN+U and on the same k-points, another state, with opposed spins and no net moment, has a gap that is 0.15 eV wider.", "An order of the f orbitals strains the crystal by up to 0.4% and shifts atoms by up to 0.02 Å, which is averaged out in the structure that is given.", "The electrons with a U may settle in several states, and this is the lowest that a search found in this cell."]}, "run_times": {"this_property": ["r²SCAN+U single point with electric field gradients (12 atoms, 256 k-points, spin-polarised): 84 s on 16 vCPUs (Intel Xeon)."]}}